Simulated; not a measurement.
{"formula": "Ti5WIr4", "space_group": "P4/mmm", "property": "plasma frequency and Fermi velocity", "method": {"name": "r²SCAN", "program": "The DFT code and BoltzTraP2 26.3.1", "known_error": "In our tests on 28 metals, its plasma frequencies missed the measured ones by 13% in the median and were mostly too high, most of all in the magnets Fe and FeSn, at 1.7 and 2.6 times the measured."}, "notes": ["BoltzTraP2 interpolated the bands from 15876 irreducible k-points. The sums over the Fermi surface are at 300 K, without spin–orbit coupling. The plasma frequency is Drude's, unscreened. All electrons are taken to have one mean free path λ, which isn't calculated. Correlations that make electrons heavier are left out."], "values": {"plasma_frequency_eV": 4.43, "rms_fermi_velocity_1e5_m_per_s": 3.69, "resistivity_times_mean_free_path_1e-16_ohm_m2": 9.77, "lowest_plasma_frequency_eV": 2.09, "highest_plasma_frequency_eV": 5.22, "resistivity_times_mean_free_path_along_best_axis_1e-16_ohm_m2": 7.06, "resistivity_times_mean_free_path_along_worst_axis_1e-16_ohm_m2": 42.4}, "structure": {"cell": {"a": 3.149, "c": 15.199}, "sites": [["Ti", "1a", 0, 0, 0], ["Ti", "2g", 0, 0, 0.1985], ["Ti", "2g", 0, 0, 0.4001], ["W", "1d", 0.5, 0.5, 0.5], ["Ir", "2h", 0.5, 0.5, 0.0976], ["Ir", "2h", 0.5, 0.5, 0.2935]], "relaxed_in": "r²SCAN", "starting_structure": "a calculated one from the Alexandria database"}, "ground_state": {"method": "r²SCAN", "program": "dft", "energy_above_hull_meV_per_atom": 78, "magnetic_order": "none"}, "notes_on_the_results": {"notes": ["The plasma frequency is 5.22 eV in the ab plane and 2.09 along c, with a root mean square of 4.43. On their own k-mesh, these sums have 0.83 states per eV and atom at the Fermi level.", "The resistivity times λ is 7.06 × 10⁻¹⁶ Ω m² in the ab plane and 42.4 along c, with a harmonic mean of 9.77."]}, "run_times": {"this_property": ["r²SCAN single point with band energies (10 atoms, 324 k-points, bands at 63 k-points): 18 s on 4 vCPUs (Intel Xeon).", "r²SCAN single point with band energies, 30 runs (10 atoms, 324 k-points): from 9 s (bands at 144 k-points) to 40 s (bands at 320 k-points) on 16 vCPUs, summing to 11 min.", "BoltzTraP2, band interpolation and Boltzmann transport, 5 runs (10 atoms, 10 bands): from 4 s (63 irreducible k-points) to 36 s (2,240 irreducible k-points) on 4 vCPUs (AMD EPYC), summing to 58 s.", "BoltzTraP2, band interpolation and Boltzmann transport, 2 runs (10 atoms, 10 bands): 2.5 min (5,865 irreducible k-points) and 22 min (15,876 irreducible k-points) on 32 vCPUs (Intel Xeon).", "Together these used 16 vCPU-hours."]}}